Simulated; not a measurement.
{"formula": "Ti2Ni2IrPtAl2", "space_group": "P-4m2", "property": "magnetic moments under pressure", "method": {"name": "r²SCAN, from cells of slightly less and more volume with the shape and atoms relaxed, at 0 K", "program": "dft", "known_error": "In our tests of r²SCAN on three strongly magnetic metals, the net moment's fall with pressure was within 12% of the measured one in two of them, but three times too small in YFe₂, and in 29 crystals whose d ln m/d ln V was 1 or more, another meta-GGA found no magnetic order in half, and typically differed by a factor of two in the rest."}, "notes": ["The values leave out spin–orbit coupling.", "The remaining notes are on the crystal's structure and ground state.", "r²SCAN can give a metal moments that are too large, or that the real one lacks, and can choose the wrong order."], "caution": "The crystal's structure or ground state is in some doubt; see the notes after the results.", "values": {"log_moment_slope_with_log_volume": 1.85, "hydrostatic_bulk_modulus_GPa": 199}, "structure": {"cell": {"a": 4.206, "c": 6.209}, "sites": [["Ti", "2g", 0, 0.5, 0.2451], ["Ni", "1a", 0, 0, 0], ["Ni", "1c", 0.5, 0.5, 0.5], ["Ir", "1b", 0.5, 0.5, 0], ["Pt", "1d", 0, 0, 0.5], ["Al", "2g", 0, 0.5, 0.7511]], "relaxed_in": "r²SCAN", "starting_structure": "a calculated one from the Open Quantum Materials Database"}, "ground_state": {"method": "r²SCAN", "program": "dft", "energy_above_hull_meV_per_atom": 0, "magnetic_order": "antiferromagnetic"}, "notes_on_the_results": {"notes": ["With 2% less and more volume (steps of 0.02 in ln V), and the shape and atoms relaxed, in the same magnetic order, the pressure changes by +4.16 and −3.80 GPa, which is a bulk modulus of 199 GPa. Each 1% of volume changes a by 0.30% and c by 0.40%.", "The integral of the spin density's size, which is 0.21 μB per atom, changes by −3.81% when squeezed and by +3.59% when stretched, so d ln m/d ln V is 1.85.", "The remaining notes are on the crystal's structure and ground state.", "In its magnetic order, a distortion shifts atoms by up to 0.02 Å, which is averaged out in the structure that is given."]}, "run_times": {"this_property": ["r²SCAN relaxation in a fixed cell, 9 runs (16 atoms, 384 k-points, spin-polarised): from 45 s (3 steps) to 3.2 min (4 steps) on 16 vCPUs, summing to 15 min."]}}